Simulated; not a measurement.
{"formula": "AgNiTiS3", "space_group": "P2_1/m", "property": "magnetocrystalline anisotropy and orbital moments", "method": {"name": "r²SCAN with spin–orbit coupling, in the projected form, by second variation, summed by tetrahedra", "program": "dft", "known_error": "On 20 ferromagnetic metals in our tests, given their measured structures and orders, it had the measured easy direction for 16 and the anisotropy constant within a factor of two for 10, but another order can reverse its sign. r²SCAN has no unique form for spins that can tilt. On 60 random magnets with small cells, in the DFT code but with smearing, older PAW data and coarser k-meshes, the spin–orbit part in its multicollinear form, which we trust less, differed from the projected form's by a median of 21%, and had the other sign for 6. In the projected form, second variation came within 10% of self-consistent runs for 56 of the 58 of those that had both."}, "notes": ["The anisotropy is for 0 K, and includes the dipolar energy. We haven't tested the orbital moments against measurements.", "An element's sites are numbered as they come in the structure.", "The remaining notes are on the crystal's structure and ground state.", "Without a U, r²SCAN can turn an insulating sulfide or selenide with moments into a metal, as r²SCAN did GaV₄S₈ in our tests, though most such metals had no gap in HSE06 either.", "r²SCAN can give a metal moments that are too large, or that the real one lacks, and can choose the wrong order."], "caution": "The crystal's structure or ground state is in some doubt; see the notes after the results.", "structure": {"cell": {"a": 7.764, "b": 3.454, "c": 8.391, "beta": 106.67}, "sites": [["Ag", "2e", 0.1193, 0.25, 0.139], ["Ni", "2e", 0.4234, 0.25, 0.8913], ["Ti", "2e", 0.8032, 0.25, 0.3387], ["S", "2e", 0.3881, 0.25, 0.6233], ["S", "2e", 0.7211, 0.25, 0.0338], ["S", "2e", 0.9534, 0.25, 0.6498]], "relaxed_in": "r²SCAN", "starting_structure": "a calculated one from the Alexandria database"}, "values": {"anisotropy_constant_MJ_per_m3": 0.25, "anisotropy_energy_meV_per_magnetic_atom": 0.17, "easy_axis": "[1 0 0.64]", "hard_axis": "[−0.54 0 1]", "direction_is_clear_of_the_k_point_error": true, "spin_magnetisation_T": 0.09, "orbital_moments_μB": {"spins along [1 0 0.64]": {"Ag": 0.004, "Ni": 0.06, "Ti": -0.003, "S2": -0.002}, "spins along b": {"Ag": 0.003, "Ni": 0.052, "Ti": -0.006, "S2": -0.003}}}, "ground_state": {"method": "r²SCAN", "program": "dft", "energy_above_hull_meV_per_atom": 84, "magnetic_order": "ferromagnetic", "kind_of_order_is_decided_in_this_method": false}, "notes_on_the_results": {"notes": ["Spin–orbit coupling is added to the collinear state by second variation. In r²SCAN the spin moments within atomic spheres are Ni 0.66, Ti −0.07, S1 0.03, S2 0.10 μB.", "The easiest direction is [1 0 0.64]. Spins along b cost 0.167 meV per magnetic atom more, and along [−0.54 0 1], the hardest, 0.378. The barrier between the first two is K = 0.249 MJ/m³, to within about 0.021 from the k-points and how they are summed.", "In meV per magnetic atom, the energy along b less that along [1 0 0.64] is made of +0.141 from spin–orbit coupling in second variation with smearing, +0.029 from removing the smearing and −0.002 from the dipolar fields between the atoms (without a sample's shape). Half the change in each element's spin–orbit energy is Ag −0.019, Ni +0.172, Ti −0.004, S −0.008. That splits what two elements cause together equally between them, and would add up to the first part if second order were exact.", "Orbital moments are means over a site's atoms, projected on orthogonalised (Löwdin) atomic orbitals, in second variation, and positive where parallel to the atom's spin.", "The anisotropy field 2|K|/M would be 7.1 T and the hardness 6.36, but no field, magnetic hardness or energy product is given as a value where μ₀M is under 0.2 T.", "The dipolar part is summed over the spin density of the run without spin–orbit coupling. It leaves out each atom's field on itself, taking an atom to be all the points that lie nearest to it.", "In its projected form, r²SCAN sees the spin density only along the direction that is being tested, so a tilt of the spins away from that direction has no exchange field.", "The finest k-mesh has 1,536 points. The directions' energies are summed on it by tetrahedra, which have no smearing but converge more slowly with the k-mesh. The density, the spin and orbital moments and the elements' shares have a Gaussian smearing of 0.1 eV. The PAW data and the cutoff, of 528 eV, are the defaults of the DFT code.", "The remaining notes are on the crystal's structure and ground state.", "Started from a learned potential's guess instead, DFT relaxes the crystal into another form, with space group P2_1/m and 20.78 Å³ per atom, which is 25 meV per atom lower, and which the energy above the hull doesn't count.", "The magnetic order is undecided, since the lowest states are too close to rank with confidence."]}, "run_times": {"this_property": ["r²SCAN single point (12 atoms, 192 k-points, spin-polarised): 22 s on 8 vCPUs (Intel Xeon).", "NumPy and SciPy, dipolar sum over the spin density: 4 s on 8 vCPUs (Intel Xeon).", "r²SCAN single point with force-theorem magnetic anisotropy, continued from the converged state (12 atoms, 192 k-points, 1,536-point k-mesh for the non-self-consistent bands, spin-polarised): 2.6 min on 8 vCPUs (Intel Xeon).", "Together these used 24 vCPU-minutes."]}}